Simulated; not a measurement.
{"formula": "Ag2BeSnTe4", "space_group": "I-42m", "property": "surface energy and work function", "of": {"face": "(1 1 0)", "terminations": ["BeSnTe2, with Te at 1.93 Å beneath it as cut", "Te, with 2 Ag at 0.21 Å beneath it as cut"]}, "method": {"name": "r²SCAN+rVV10 on a slab", "program": "dft", "known_error": "In our r²SCAN tests, work functions were 0.2 eV too low on average and up to 0.7 (37 faces of 16 crystals), and five elements' mean surface energies within 21% of measurement; compounds' are untested."}, "notes": ["The surface stress is rough: in our test on one face of a metal, it went from 0.8 to 1.9 N/m with the mesh and the thickness.", "The cut breaks 3.6 Ag–Te (2.75 Å), 1.8 Be–Te (2.47 Å) and 1.8 Sn–Te (2.81 Å) bonds per nm², for the two new faces together.", "The slab's two sides differ, so its energy and stress are their means, and any pair of numbers is in the order of the terminations.", "The slab is bare and stoichiometric. A learned potential (PET-OMat) chose its cut and starting positions, from which r²SCAN+rVV10 relaxed it, with its middle held. A reconstruction may have been missed, and no other thickness was tried.", "The values leave out spin–orbit coupling.", "The remaining notes are on the crystal's structure and ground state.", "r²SCAN+rVV10 puts Cu's and Ag's filled d levels too high, so such a compound's gap is typically 0.6 to 1.1 eV too narrow, and can close."], "values": {"mean_surface_energy_J_per_m2": 0.43, "work_function_eV": [5.3, 5.27], "mean_tensile_surface_stress_averaged_over_directions_N_per_m": 0.7, "outer_atoms_move_out_from_slab_middle_A": [{"Be": -0.53, "Te": 0.22, "Sn": 0.08}, {"Te": -0.13}]}, "structure": {"cell": {"a": 6.051, "c": 13.025}, "sites": [["Ag", "4d", 0, 0.5, 0.25], ["Be", "2a", 0, 0, 0], ["Sn", "2b", 0, 0, 0.5], ["Te", "8i", 0.226, 0.226, 0.1182]], "relaxed_in": "r²SCAN+rVV10", "starting_structure": "a calculated one, made by putting other elements into a structure from the Materials Project or the Crystallography Open Database and relaxing it with the learned potential PET-OMat", "slab": {"atoms": 24, "thickness_A": 12.8, "surface_cell": {"a": 7.79, "b": 7.79, "gamma": 113.4}}}, "ground_state": {"method": "r²SCAN+rVV10", "program": "dft", "energy_above_hull_meV_per_atom": 59, "magnetic_order": "none"}, "notes_on_the_results": {"notes": ["Another cut of this face gives 0.54 J/m²."]}, "run_times": {"this_property": ["The learned potential PET-OMat, first guess at the structure, which DFT may not use (8 atoms): 12 s on 4 vCPUs (AMD EPYC).", "The learned potential PET-OMat, screening and relaxations of candidate slabs, 3 runs (at most 112 atoms): from 66 s (1 face) to 6.0 min (13 faces) on 16 vCPUs (AMD EPYC), summing to 8.8 min.", "r²SCAN+rVV10 relaxation in a fixed cell (16 atoms, 36 k-points, cell with vacuum, 6 steps): 24 s on 16 vCPUs (AMD EPYC).", "r²SCAN+rVV10 relaxation in a fixed cell (48 atoms, 18 k-points, cell with vacuum, 7 steps): 8 s on one H100 GPU.", "r²SCAN+rVV10 single point, 2 runs (cell with vacuum): 19 s (16 atoms, 81 k-points) and 2.1 min (48 atoms, 36 k-points) on 16 vCPUs (AMD EPYC).", "r²SCAN+rVV10 single point, 2 runs: 2.5 min (8 atoms, 810 k-points) and 4.9 min (16 atoms, 432 k-points) on 4 vCPUs (Intel Xeon).", "r²SCAN+rVV10 single point with band energies, 2 runs (cell with vacuum): 61 s (16 atoms, 81 k-points, bands at 16 k-points) and 2.5 min (24 atoms, 49 k-points, bands at 20 k-points) on 16 vCPUs (Intel Xeon).", "r²SCAN+rVV10 relaxation in a fixed cell, 2 runs (24 atoms, 25 k-points, cell with vacuum): 62 s (7 steps) and 1.9 min (6 steps) on 16 vCPUs.", "r²SCAN+rVV10 single point, 2 runs: 1.8 min (8 atoms, 784 k-points) and 4.6 min (24 atoms, 49 k-points, cell with vacuum) on 4 vCPUs (Intel Xeon 6975P-C).", "r²SCAN+rVV10 single point (24 atoms, 49 k-points, cell with vacuum): 1.8 min on 16 vCPUs (Intel Xeon).", "Together these used 6.2 vCPU-hours and 8 s of an H100.", "These runs were for 4 cuts of its faces together."]}}